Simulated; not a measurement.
{"formula": "TlCaBiF6", "space_group": "P-31c", "property": "relaxed structure and formation energy", "method": {"name": "r²SCAN", "program": "dft", "known_error": "On oxides and halides in our tests, it missed measured formation enthalpies by 0.07 eV per atom and volumes by 1% on average. Its competing phases and elements may have used any of our builds. Put on one zero, their energies agreed within 0.13 meV per atom in nine of ten, but about one magnetic run in fifty ended in another state."}, "notes": ["A learned potential took the relaxation's first steps, and DFT finished it. No distortion of lower symmetry was looked for, except any that an order of spins or orbitals brings, so the crystal may be unstable against one.", "The values with spin–orbit coupling rest on a further run, with no atom moved. All the others leave it out. In our tests on four compounds of Pb, formation energies lay 0.12 eV per atom below measured enthalpies on average without the coupling, and 0.03 below with it.", "The hull is built from a list of measured and predicted phases of these elements, in the same method. Most of those were relaxed by a learned potential and then loosely by DFT, which in a few left the potential's cell as it was.", "Without spin–orbit coupling, which lowers free atoms of Tl, Pb, Bi and Po, the cohesive energy is too high.", "The formation energy is relative to hcp Tl, fcc Ca, rhombohedral Bi and F₂ molecules.", "Our list of phases has no other structure of this formula, so none was compared.", "Without spin–orbit coupling, the gap in r²SCAN of a compound of Pb, Bi or Po can be far wider than the real one, as it is in PbTe and Bi₂Te₃.", "With spin–orbit coupling a gap in r²SCAN is usually too narrow, so it needn't be nearer the real one than the gap without."], "values": {"formation_energy_eV_per_atom": -2.894, "energy_above_hull_meV_per_atom": 118, "cohesive_energy_eV_per_atom": 4.2, "band_gap_eV": 4.77, "gap_is_direct": false, "least_direct_gap_eV": 5.0, "density_g_per_cm3": 5.18, "volume_Å3_per_atom": 20.2, "magnetic_order": "none", "formation_energy_with_spin_orbit_eV_per_atom": -2.806, "band_gap_with_spin_orbit_eV": 3.97, "least_direct_gap_with_spin_orbit_eV": 4.16, "dimensions_of_bonding": 3, "is_polar": false, "nearest_neighbours_Å": {"Ca–F": 2.27, "Bi–F": 2.28, "Tl–F": 2.81}, "neighbours": {"Tl": "6 F at 2.81 Å [TlF₆ octahedron]", "Ca": "6 F at 2.27 Å [CaF₆ octahedron, angles 75 to 97°]", "Bi": "6 F at 2.28 Å [BiF₆ octahedron, angles 75 to 97°]", "F": "1 Ca at 2.27 Å, 1 Bi at 2.28 Å and 1 Tl at 2.81 Å"}, "shortest_distances_of_other_pairs_Å": {"Ca–Bi": 3.6}, "lowest_mixture_of_other_formulas": [{"formula": "TlBiF4", "space_group": "P2_1/c", "share_of_atoms": 0.667, "formation_energy_eV_per_atom": -2.395, "structure_is_by_analogy": true}, {"formula": "CaF2", "space_group": "Fm-3m", "share_of_atoms": 0.333, "formation_energy_eV_per_atom": -4.245, "structure_is_from": "the Materials Project"}], "energy_above_that_mixture_meV_per_atom": 118}, "structure": {"cell": {"a": 6.23, "c": 10.819}, "sites": [["Tl", "2b", 0, 0, 0], ["Ca", "2c", "1/3", "2/3", 0.25], ["Bi", "2d", "2/3", "1/3", 0.25], ["F", "12i", -0.001, 0.3746, 0.6438]], "relaxed_in": "r²SCAN", "before_relaxation": {"source": "a calculated one from the Alexandria database", "space_group": "P-31c", "cell": {"a": 6.289, "c": 11.043}, "sites": [["Tl", "2b", 0, 0, 0], ["Ca", "2c", "1/3", "2/3", 0.25], ["Bi", "2d", "2/3", "1/3", 0.25], ["F", "12i", 0, 0.3752, 0.6447]]}}, "notes_on_the_results": {"notes": ["Through its 6 F, Tl shares corners with 6 Ca and 6 Bi. Through its 6 F, Ca shares edges with 3 Bi, and corners with 6 Tl. Through its 6 F, Bi shares edges with 3 Ca, and corners with 6 Tl.", "No moments survive from a start with parallel spins.", "The band gap is indirect, from Γ to a point near k = (0.31, 0.31, 0.5). The least direct gap lies at Γ. Here k is in the reciprocal axes of the conventional cell."]}, "run_times": {"relaxation_and_ground_state": ["The learned potential PET-MAD, first guess at the structure, which DFT may not use (18 atoms): 11 s on 4 vCPUs (Intel Xeon).", "r²SCAN single point, 2 runs (18 atoms, 32 k-points): 13 s and 22 s (spin-polarised) on 4 vCPUs (Intel Xeon).", "r²SCAN relaxation (18 atoms, 32 k-points, 8 steps): 30 s on 4 vCPUs (Intel Xeon).", "r²SCAN relaxation (18 atoms, 144 k-points, 2 steps): 10 s on 16 vCPUs (Intel Xeon).", "r²SCAN single point with band energies, 2 runs (18 atoms, 48 k-points): 4 s (bands at 33 k-points) and 9 s (bands at 39 k-points) on 16 vCPUs.", "r²SCAN+SOC single point with band energies, 2 runs (18 atoms, 32 k-points): 15 s (with a search for the band edges over many further k-points) and 18 s (bands at 9 k-points) on 16 vCPUs (Intel Xeon).", "Together these used 20 vCPU-minutes."]}}